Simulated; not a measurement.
{"formula": "K2Na3TlBr6", "space_group": "C2/m", "property": "effective masses", "method": {"name": "r²SCAN+rVV10 without spin–orbit coupling or phonons, as the bare bands' conductivity masses, averaged over each edge's carriers at 300 K", "program": "The DFT code and BoltzTraP2 26.3.1", "known_error": "Without spin–orbit coupling, masses in compounds of Tl, Pb, Bi, Po or At can be far off, and in our tests on two lead chalcogenides were about four times the measured ones or more."}, "notes": ["A carrier's mass is the harmonic mean over directions.", "The distance to the next band is the least at one k-point, among the states within 0.1 eV of the edge.", "Spin–orbit coupling on its heavy atoms can change the masses markedly.", "Values are capped at 50 mₑ. A heavier mass is only rough, and the interpolation's noise can make it far too light.", "Coordinates of k are in the reciprocal axes of the conventional cell.", "The remaining notes are on the crystal's structure and ground state.", "Without spin–orbit coupling, the gap in r²SCAN+rVV10 of a halide of Tl or Pb is typically about 10% too narrow.", "With spin–orbit coupling a gap in r²SCAN+rVV10 is usually too narrow, so it needn't be nearer the real one than the gap without."], "structure": {"cell": {"a": 19.345, "b": 4.361, "c": 8.908, "beta": 104.99}, "sites": [["K", "4i", 0.3344, 0, 0.1706], ["Na", "2a", 0, 0, 0], ["Na", "4i", 0.3336, 0, 0.6698], ["Tl", "2c", 0, 0, 0.5], ["Br", "4i", 0.1613, 0, 0.0955], ["Br", "4i", 0.174, 0, 0.5665], ["Br", "4i", 0.4932, 0, 0.7701]], "relaxed_in": "r²SCAN+rVV10", "starting_structure": "a calculated one from the Alexandria database"}, "values": {"electron_mass_mₑ": 0.92, "electron_masses_by_direction_mₑ": {"along c": 0.48, "along b": 0.87, "normal to the bc plane": "over 50"}, "electron_density_of_states_mass_mₑ": 1.9, "effective_density_of_conduction_states_at_300_K_per_cm3": 6.6e+19, "conduction_bottom_at": "zone-boundary point k = (0.5, 0.5, 0)", "distance_to_the_next_conduction_band_eV": 0.76, "hole_mass_mₑ": 1.5, "hole_masses_by_direction_mₑ": {"at 11° from c": 0.74, "at 11° from the normal to the bc plane": 2.1, "along b": 4.0}, "hole_density_of_states_mass_mₑ": 2.4, "effective_density_of_valence_states_at_300_K_per_cm3": 9.2e+19, "valence_top_at": "near k = (1, 0.13, −0.5)", "distance_to_the_next_valence_band_eV": 0.84}, "ground_state": {"method": "r²SCAN+rVV10", "program": "dft", "energy_above_hull_meV_per_atom": 19, "magnetic_order": "none"}, "notes_on_the_results": {"notes": ["Electrons, whose edge lies at the zone-boundary point k = (0.5, 0.5, 0): 0.48 mₑ along c, 0.87 along b and 52 normal to the bc plane, with a harmonic mean of 0.92. Their density-of-states mass, with all bands and valleys, is 1.90 mₑ. At the edge's own wavevector, the next band lies 0.98 eV higher. Among the states within 0.1 eV of the edge, that vertical distance falls to about 0.76 eV."]}, "run_times": {"this_property": ["r²SCAN+rVV10 single point with band energies, 5 runs (12 atoms, 24 k-points): from 4 s (bands at 50 k-points) to 32 s (bands at 320 k-points) on 16 vCPUs, summing to 78 s.", "r²SCAN+rVV10 single point with band energies (12 atoms, 24 k-points, bands at 1 k-point): 6 s on 4 vCPUs (Intel Xeon).", "BoltzTraP2, band interpolation and Boltzmann transport (12 atoms, 2 bands, 544 irreducible k-points): 4 s on 4 vCPUs (AMD EPYC).", "Together these used 21 vCPU-minutes."]}}